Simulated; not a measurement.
{"formula": "SrCaTe2", "space_group": "P4/mmm", "property": "phonon spectrum", "method": {"name": "harmonic phonons by finite displacements in r²SCAN+rVV10", "program": "The DFT code for the forces and phonopy 4.13 for the dynamical matrices, with our own scripts for the force constants, their interpolation and the sums", "known_error": "In our tests of r²SCAN on insulators without moments, the highest optical frequency at Γ, without any longitudinal shift, was typically 1.3% from the measured one (91 crystals) and the entropy at 298 K 1.2% (62), with nine in ten within about 6 and 4%, but one soft polar mode was 30% too low. Those tests had phonopy's usual interpolation, and not this one, which hasn't been tested against measurement. It's least sure for the softest sound waves, which it can make too stiff or too soft, and so for the displacements, above all in layers, chains or molecules."}, "notes": ["The force constants are from frozen waves at 10 distinct wavevectors, on a superlattice that is at least 18 Å across.", "The LO–TO splitting is from Born charges and ε∞ found by perturbation theory with r²SCAN.", "The optical frequencies at Γ are without the shift of the longitudinal modes.", "The sums over the modes are given whether or not the crystal survives to each temperature, and leave out anharmonicity and thermal expansion.", "An instability between the calculated wavevectors could be missed, as could a weak one to a uniform strain.", "The Debye temperature is that of a Debye spectrum with the same mean frequency, and can lie far from the usual one, which rests on the sound waves.", "The values leave out spin–orbit coupling.", "The remaining notes are on the crystal's structure and ground state.", "The gap in r²SCAN+rVV10 is typically 20 to 30% too narrow, by our tests.", "With spin–orbit coupling a gap in r²SCAN+rVV10 is usually too narrow, so it needn't be nearer the real one than the gap without."], "caution": "The crystal's structure or ground state is in some doubt; see the notes after the results.", "structure": {"cell": {"a": 4.609, "c": 6.517}, "sites": [["Sr", "1a", 0, 0, 0], ["Ca", "1d", 0.5, 0.5, 0.5], ["Te", "1b", 0, 0, 0.5], ["Te", "1c", 0.5, 0.5, 0]], "relaxed_in": "r²SCAN+rVV10", "starting_structure": "a calculated one from the Alexandria database"}, "values": {"has_imaginary_modes": false, "highest_frequency_cm-1": 195, "optical_frequencies_at_gamma_cm-1": [53, 53, 76, 136, 136, 137, 143, 143, 149], "highest_longitudinal_frequency_at_gamma_cm-1": 194, "frequencies_at_zone_boundary_cm-1": {"Z": [38, 38, 44, 44, 88, 107, 137, 137, 138, 143, 143, 168], "M": [50, 53, 53, 56, 78, 78, 137, 139, 139, 146, 150, 150], "X": [55, 64, 74, 97, 100, 109, 114, 122, 140, 146, 148, 181], "A": [64, 64, 75, 75, 84, 111, 123, 140, 140, 146, 149, 149], "R": [71, 74, 101, 103, 104, 110, 112, 117, 120, 123, 181, 195]}, "dispersion_cm-1": {"(ζ, 0, 0)": {"ζ = 0": [0, 0, 0, 53, 53, 76, 136, 137, 141, 143, 149, 193], "ζ = 1/8*": [18, 27, 35, 58, 64, 76, 134, 138, 140, 144, 149, 192], "ζ = 1/4*": [34, 50, 66, 70, 73, 86, 129, 133, 140, 148, 148, 189], "ζ = 3/8*": [47, 68, 68, 87, 88, 106, 121, 124, 140, 148, 148, 184], "ζ = 1/2": [55, 64, 74, 97, 100, 109, 114, 122, 140, 146, 148, 181]}, "(ζ, ζ, 0)": {"ζ = 0": [0, 0, 0, 53, 53, 76, 136, 137, 141, 143, 149, 193], "ζ = 1/8*": [24, 24, 54, 59, 75, 76, 138, 139, 139, 144, 149, 185], "ζ = 1/4": [40, 41, 69, 70, 87, 107, 129, 138, 138, 147, 148, 159], "ζ = 3/8*": [49, 50, 60, 75, 77, 94, 138, 138, 141, 142, 147, 149], "ζ = 1/2": [50, 53, 53, 56, 78, 78, 137, 139, 139, 146, 150, 150]}, "(0, 0, ζ)": {"ζ = 0": [0, 0, 0, 53, 53, 78, 136, 136, 143, 143, 148, 194], "ζ = 1/8*": [13, 13, 29, 52, 52, 83, 137, 137, 143, 143, 146, 192], "ζ = 1/4*": [24, 24, 50, 50, 55, 96, 137, 137, 141, 143, 143, 185], "ζ = 3/8*": [33, 33, 47, 47, 77, 107, 136, 137, 137, 143, 143, 175], "ζ = 1/2": [38, 38, 44, 44, 88, 107, 137, 137, 138, 143, 143, 168]}}, "density_of_states": {"bin_width_cm-1": 10, "percent_of_modes": [0, 0, 0, 1, 3, 6, 9, 11, 7, 7, 5, 3, 8, 15, 11, 4, 3, 3, 3, 1]}, "mean_frequency_cm-1": 110, "mean_frequency_by_element_cm-1": {"Sr": 117, "Ca": 140, "Te": 91}, "debye_temperature_of_the_mean_frequency_K": 210, "widest_gap_cm-1": 0, "zero_point_energy_meV_per_atom": 20.4, "vibrational_free_energy_meV_per_atom": {"50 K": 19, "100 K": 13, "200 K": -15, "298 K": -54, "600 K": -219, "1000 K": -497}, "vibrational_entropy_J_per_K_mol_atoms": {"50 K": 6.7, "100 K": 18.2, "200 K": 33.5, "298 K": 43.1, "600 K": 60.3, "1000 K": 73.0}, "isochoric_heat_capacity_J_per_K_mol_atoms": {"50 K": 12.2, "100 K": 20.1, "200 K": 23.6, "298 K": 24.3, "600 K": 24.8, "1000 K": 24.9}, "isochoric_specific_heat_at_298_K_J_per_g_K": 0.254, "mean_on_site_force_constant_N_per_m": {"Sr": 78, "Ca": 48, "Te": 70}, "rms_displacement_along_one_axis_at_298_K_Å": {"Sr": 0.104, "Ca": 0.117, "Te": 0.105}, "rms_displacement_along_one_axis_at_0_K_Å": {"Sr": 0.044, "Ca": 0.058, "Te": 0.041}, "rms_displacement_by_axis_at_298_K_Å": {"Sr": {"c": 0.104, "perpendicular to c": 0.103}, "Ca": {"c": 0.116, "perpendicular to c": 0.118}, "Te": {"c": 0.105, "perpendicular to c": 0.105}}}, "ground_state": {"method": "r²SCAN+rVV10", "program": "dft", "energy_above_hull_meV_per_atom": 22, "magnetic_order": "none"}, "notes_on_the_results": {"notes": ["For the interpolation, each force constant, apart from the dipoles' part, which is summed by Ewald's method, is shared among its pair's periodic images, with weights that fall as the seventh power of their distance, and the shares are then adjusted to meet Born and Huang's conditions of rotational invariance and zero stress. That leaves the modes at the superlattice's own wavevectors as they were calculated.", "The zone's boundary is listed only where a wave doubles the cell. The softest mode there has 58% of its kinetic energy on Te and 42% on Sr, and moves the atoms mostly perpendicular to c.", "The spectrum has no gap wider than 6 cm⁻¹.", "The dispersion's lines are in the reciprocal axes of the conventional cell, and run from Γ up to the wave that doubles the primitive cell. A point with * is interpolated, which is least sure for the lowest branches, and can make a real mode imaginary, or an imaginary one real. At ζ = 0 the longitudinal modes have their shift for that direction.", "The remaining notes are on the crystal's structure and ground state.", "Another structure of this formula, one from Alexandria in space group R-3m, lies 16 meV per atom below the crystal."]}, "run_times": {"this_property": ["r²SCAN+rVV10 single point, 9 runs (4 atoms, 256 k-points): 5 to 26 s each on 4 vCPUs, summing to 3.0 min.", "r²SCAN+rVV10 single point, 22 runs: from 9 s (8 atoms, 128 k-points) to 46 s (16 atoms, 64 k-points) on 16 vCPUs, summing to 7.4 min.", "r²SCAN DFPT permittivity and Born charges with their ground state (4 atoms, 96 k-points, further k-points of its own for the field's response): 31 s on 4 vCPUs (Intel Xeon).", "phonopy, phonon spectrum and thermal properties from given force constants (4 atoms): 1 s on 4 vCPUs (Intel Xeon).", "phonopy, phonon spectrum and thermal properties from given force constants (4 atoms): 1 s on 1 vCPU (Intel Xeon).", "phonopy, phonon density of states from given force constants (4 atoms): 1 s on 1 vCPU (Intel Xeon).", "phonopy, phonon dispersion from given force constants (4 atoms): 1 s on 1 vCPU (Intel Xeon).", "Together these used 2.2 vCPU-hours."]}}